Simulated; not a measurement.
{"step": "SiClI* → SiI* + Cl*", "face": "C49-TiSi₂(021)", "about": "Part of a network of reactions for the thermal atomic layer deposition of TiSi2 on itself. The slab was cut from the crystal at rev-vdW-DF2's lattice (a = 3.537, b = 13.585, c = 3.572 Å), and is 8.6 Å thick, with its lowest 56% of atoms held and Si outermost. In rev-vdW-DF2 it had the lowest surface energy, by only 0.1%, of 34 endings of 9 low-index faces that aren't polar, each in its smallest cell, at chemical potentials midway between those of the film's equilibria with its two neighbouring solids. In rev-vdW-DF2's tests of this slab with Cl, CO and an adatom, a finer k-mesh than the energies' moved an energy of adsorption by up to 0.010 eV (0.7%), a wider cell (where the site was the same) by 0.01 eV (0.8%), and more held layers by 0.04 eV (3.3%), where the percentages are of those energies' mean size. By rev-vdW-DF2's static energies this ending would take up more Si even at the film's Si-poor limit, so a lone fragment here binds to a face that would probably be partly covered. The solid TiSi2 of a cycle's reactions is the usual form, against which this one's static energy is -0.015 eV an atom in rev-vdW-DF2. The film is taken to be this form of the crystal, though it may grow in another, or be amorphous.", "method": "Plane-wave PAW DFT in our DFT code. rev-vdW-DF2 made the structures and vibrations, from starts that learned potentials proposed, and r²SCAN+rVV10, optB88-vdW and RPBE are single points on those structures. optB88-vdW is close kin to rev-vdW-DF2, so their agreement shows little, and RPBE has no dispersion, so it binds large fragments too weakly. A star marks what is adsorbed. Each fragment is alone in its cell on a clean face, where a film that grows is crowded and rough. Energies are electronic, with no zero-point energy unless they say so. The slab is Ti30Si60, with its lowest 50 atoms held, in a cell of 1.36 nm² by 25 Å, with a dipole correction. Its k-mesh is 2×2 shifted for structures and 3×3 for energies, which are extrapolated from a Gaussian smearing of 0.2 eV. Each energy had a search for lower electronic states. rev-vdW-DF2's also tested for a magnet, and the other methods have spin only where it found one. Wavenumbers are with the slab held still, so by the reduced mass the stretch of a bond to one of its atoms is too low, by up to about half where that atom is much the lighter. Reactants and products are each at their lowest found, and apart, from runs that aren't among those timed here. Atoms count as bonded within 1.22 times the sum of their covalent radii plus 0.1 Å, and hollows of different stacking aren't told apart.", "search": "The learned potential PET-MAD began 18 scans and 40 guesses with the bonds half made, and refined the lowest, which it also tried at 24 other places. Another learned potential climbed from 32 copies of the lowest tops. DFT tried 4 of the lowest paths, and a lower one may exist. Moves between sites and conformers are taken to be faster than the step. One calculator jumped between all these structures, which is the likely cause of any warning on its trajectory's energy.", "known_errors": ["Against 15 barriers of small molecules on Ru, Rh, Ir and NiAl, derived from measurements (three are those of functionals that match molecular beams, one of them RPBE), the mean absolute error was 0.41 eV (46% of the mean size) in rev-vdW-DF2, 0.50 (55%) in r²SCAN+rVV10, 0.35 (39%) in optB88-vdW and 0.16 (18%) in RPBE. On average rev-vdW-DF2 put the 7 from the gas 0.56 eV (77%) too low, the 5 splittings on the surface 0.29 eV (31%) too low and the 3 recombinations 0.28 eV (22%) too high. In rev-vdW-DF2, 29 differences between them of over 0.2 eV (0.87 on average) were 58% off, and 86% had the right sign. So rev-vdW-DF2 missed our pass mark (0.2 eV and 25%, with differences under 50% off and 85% right in sign). RPBE met it. Trends between faces are barely tested. No measured case had a halogen, a precursor or a large ligand, or was on Mo or a silicide.", "A random 162 steps were searched again on PET-MAD alone, about three times as hard and from another seed. In rev-vdW-DF2 its top was over 0.1 eV lower (about 14% of a typical barrier) in 24, and that much higher in 11. Only 10 of the lower ones were converged saddles that lead to the products, and those were at most 0.5 eV lower.", "As a test of the program alone, VASP made r²SCAN+rVV10 single points on the same structures for 1099 steps of smaller fragments without spin. Its barriers differed from our DFT code's by a mean 0.004 eV (0.6% of their mean size), and by at most 0.03."], "outcome": "The top is a saddle that was converged on DFT's forces, with a negative curvature along its mode. DFT relaxations from its two sides gave the structures before and after it. Those could stop at 0.05 eV/Å, so either may be a shelf and no true minimum.", "top_above_the_reactants_eV": {"rev-vdW-DF2": 0.21, "r²SCAN+rVV10": 0.26, "optB88-vdW": 0.21, "RPBE": 0.43, "range": "0.22 eV, 79% of their mean size (0.05 eV without RPBE)"}, "reaction_energy_eV": {"rev-vdW-DF2": -0.73, "r²SCAN+rVV10": -0.76, "optB88-vdW": -0.63, "RPBE": -0.61, "range": "0.15 eV, 22% of their mean size (0.13 eV without RPBE)", "signs": "agree"}, "rates": {"about": "By transition-state theory, at kT/h over the highest in free energy of the top and the two sides, with no tunnelling, diffusion or count of equivalent paths. Where two fragments meet, a constant is per site, and is to be multiplied by both coverages. The adsorbate's atoms vibrate harmonically on a rigid slab, with imaginary modes and those under 50 cm⁻¹ raised to that, which understates the entropy of what is loosely bound.", "°C": [200, 300, 400], "forward": {"rev-vdW-DF2_zero_point_change_to_the_top_eV": -0.01, "rev-vdW-DF2_prefactor_over_the_top_at_300_°C_per_s": "1.8e+12", "log10_rate_constant_per_s": {"rev-vdW-DF2": [10.2, 10.6, 10.8], "r²SCAN+rVV10": [9.6, 10.1, 10.4], "optB88-vdW": [10.2, 10.6, 10.8], "RPBE": [7.8, 8.6, 9.1], "range": [2.4, 2.0, 1.7], "range_without_RPBE": [0.6, 0.5, 0.4]}}, "backward": {"rev-vdW-DF2_zero_point_change_to_the_top_eV": -0.01, "rev-vdW-DF2_prefactor_over_the_top_at_300_°C_per_s": "3.3e+12", "log10_rate_constant_per_s": {"rev-vdW-DF2": [2.5, 4.3, 5.5], "r²SCAN+rVV10": [1.7, 3.6, 4.9], "optB88-vdW": [3.7, 5.2, 6.3], "RPBE": [1.5, 3.4, 4.8], "range": [2.2, 1.8, 1.5], "range_without_RPBE": [2.0, 1.6, 1.4]}}}, "in_rev-vdW-DF2": {"apart": {"SiClI*": "Si to 2 Si", "Cl*": "Cl to 1 Si and 1 Ti", "SiI*": "Si to 4 Si and 2 Ti"}, "along_the_path": {"before": {"eV_against_the_top_on_the_structures_mesh": 0.0, "parting_Cl1–Si2_Å": 2.43, "bonded": "Cl to 2 Ti; Si to 2 Si and 1 Ti"}, "top": {"eV_against_the_top_on_the_structures_mesh": 0.0, "parting_Cl1–Si2_Å": 2.51, "bonded": "Cl to 2 Ti; Si to 2 Si and 1 Ti"}, "after": {"eV_against_the_top_on_the_structures_mesh": -0.26, "parting_Cl1–Si2_Å": 3.68, "bonded": "Cl to 1 Si and 2 Ti; Si to 2 Si and 1 Ti"}}, "at_the_top": {"bonds_to_the_slab_Å": {"Cl1–Ti(s)": [2.67, 2.67], "Si2–Si(s)": [2.32, 2.32], "Si2–Ti(s)": [3.11]}, "own_bonds_Å": {"Cl1–Si2": 2.51, "Si2–I3": 2.47}, "bader_charge_e": -0.59, "bader_charges_e": {"Cl1": -0.67, "Si2": 0.51, "I3": -0.42}, "work_function_eV": {"clean": 4.95, "with_it": 4.86}, "d_band_centre_of_the_bonded_atoms_when_clean_eV": 1.01, "largest_move_of_a_slab_atom_Å": 1.22, "wavenumbers_cm-1": "19 26 55 87 124 129 193 310 391", "structure_Å": "Cl1 0.00 0.00 1.00; Si2 -1.64 -1.89 1.01; I3 -2.02 -2.32 3.41; Ti(s) -1.38 1.07 -1.02; Ti(s) 1.25 -1.21 -1.02; Ti(s) -2.98 -3.43 -1.35; Si(s) -3.20 -0.87 -0.39; Si(s) -0.42 -3.29 -0.39"}}, "doubts": ["Some of these results are doubtful; see the notes after them."], "notes_on_the_results": {"doubts": ["On a rigid slab the saddle has no imaginary mode, so its lowest one is left out of the rates.", "The top moves an atom of the slab by 1.22 Å, so it doesn't simply lie on the face as that was cut."]}, "run_times": ["a search for a fragment's poses with the learned potential PET-MAD (93 atoms): 550 s on 16 vCPUs (Intel Xeon).", "a search for a step's saddles with the learned potential PET-MAD (93 atoms): 1,927 s on 16 vCPUs (AMD EPYC).", "rev-vdW-DF2 search for a saddle and its ends in our DFT code, with the learned potential PET-MAD choosing the steps, 2 runs (93 atoms): 305 to 768 s each on 16 vCPUs (AMD EPYC).", "rev-vdW-DF2 relaxation of a slab in our DFT code (90 atoms): 52 s on 16 vCPUs (Intel Xeon).", "rev-vdW-DF2 single point on a slab in our DFT code, with a search for lower electronic states, 3 runs (90 to 93 atoms): 31 to 1,737 s each on 16 vCPUs (AMD EPYC, Intel Xeon).", "r²SCAN+rVV10 single point on a slab in our DFT code, with a search for lower electronic states, 2 runs (90 to 93 atoms): 119 to 124 s each on 16 vCPUs (AMD EPYC).", "optB88-vdW single point on a slab in our DFT code, with a search for lower electronic states, 2 runs (90 to 93 atoms): 33 to 46 s each on 16 vCPUs (AMD EPYC, Intel Xeon).", "RPBE single point on a slab in our DFT code, with a search for lower electronic states, 2 runs (90 to 93 atoms): 44 to 111 s each on 16 vCPUs (AMD EPYC, Intel Xeon).", "searches for saddles and their ends with a learned potential, and not DFT (93 atoms): 19 s on one shared H100.", "rev-vdW-DF2 force constants of an adsorbate by finite differences in our DFT code (93 atoms): 607 s on 16 vCPUs (AMD EPYC)."]}